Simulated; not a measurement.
{"formula": "RbScSiSe4", "space_group": "P2_1/m", "property": "relaxed structure and formation energy", "method": {"name": "r²SCAN+rVV10", "program": "dft"}, "notes": ["A learned potential took the relaxation's first steps, and DFT finished it. No distortion of lower symmetry was looked for, except any that an order of spins or orbitals brings, so the crystal may be unstable against one.", "The hull is built from a list of measured and predicted phases of these elements, in the same method. Most of those were relaxed by a learned potential and then loosely by DFT, which in a few left the potential's cell as it was.", "In our tests the cohesive energies of 22 transition metals missed by 0.4 eV per atom on average, and a compound carries its elements' errors in proportion.", "A label such as Se1 counts that element's sites, in the structure's order.", "The formation energy is relative to bcc Rb, hcp Sc (ferromagnetic in r²SCAN+rVV10, unlike the real metal; the moments lower that metal by about 40 meV per Sc atom), diamond Si and trigonal Se.", "Our list of phases has no other structure of this formula, so none was compared.", "The gap in r²SCAN+rVV10 is typically 20 to 30% too narrow, by our tests."], "structure": {"cell": {"a": 6.389, "b": 6.889, "c": 9.141, "beta": 109.14}, "sites": [["Rb", "2e", 0.2392, 0.25, 0.054], ["Sc", "2e", 0.224, 0.25, 0.5493], ["Si", "2e", 0.7763, 0.25, 0.6615], ["Se", "2e", 0.5424, 0.25, 0.4187], ["Se", "2e", 0.5792, 0.25, 0.8238], ["Se", "4f", 0.0177, 0.504, 0.698]], "relaxed_in": "r²SCAN+rVV10", "before_relaxation": {"source": "a calculated one from the Alexandria database", "space_group": "P2_1/m", "cell": {"a": 6.476, "b": 6.991, "c": 9.386, "beta": 108.78}, "sites": [["Rb", "2e", 0.2457, 0.25, 0.0551], ["Sc", "2e", 0.2216, 0.25, 0.5477], ["Si", "2e", 0.7724, 0.25, 0.6566], ["Se", "2e", 0.5388, 0.25, 0.4196], ["Se", "2e", 0.5721, 0.25, 0.8146], ["Se", "4f", 0.014, 0.5022, 0.6934]]}}, "values": {"formation_energy_eV_per_atom": -1.3, "energy_above_hull_meV_per_atom": 30, "cohesive_energy_eV_per_atom": 4.25, "band_gap_eV": 1.7, "gap_is_direct": false, "least_direct_gap_eV": 1.77, "density_g_per_cm3": 4.14, "volume_Å3_per_atom": 27.15, "magnetic_order": "none", "dimensions_of_bonding": 3, "is_polar": false, "nearest_neighbours_Å": {"Si–Se": 2.23, "Sc–Se": 2.68, "Rb–Se": 3.26}, "neighbours": {"Rb": "9 Se at 3.26 to 4.05 Å and 1 Si at 3.83 Å [2 more Se at 4.85 Å]", "Sc": "8 Se (6 at 2.68 to 2.84 and 2 at 3.73 Å) and 2 Si at 3.34 Å [1 more Se at 4.12 Å]", "Si": "4 Se (1 at 2.23, 1 at 2.24 and 2 at 2.28 Å) [SiSe₄ tetrahedron, angles 100 to 114°]", "Se1": "1 Si at 2.23 Å, 3 Sc (1 at 2.68 and 2 at 3.73 Å) and 1 Rb at 3.26 Å", "Se2": "1 Si at 2.24 Å, 1 Sc at 2.78 Å (Si–Se–Sc 83°) and 4 Rb (1 at 3.48, 2 at 3.69 and 1 at 4.05 Å)", "Se3": "1 Si at 2.28 Å, 2 Sc at 2.80 and 2.84 Å and 2 Rb at 3.55 and 3.63 Å"}, "lowest_mixture_of_other_formulas": [{"formula": "Rb2Si2Se5", "space_group": "C2/c", "share_of_atoms": 0.643, "formation_energy_eV_per_atom": -0.971, "structure_is_from": "the Materials Project"}, {"formula": "Sc2Se3", "space_group": "Fddd", "share_of_atoms": 0.357, "formation_energy_eV_per_atom": -1.976, "structure_is_from": "the Materials Project"}], "energy_above_that_mixture_meV_per_atom": 30}, "notes_on_the_results": {"notes": ["Through its 8 Se, Sc shares edges with 4 Sc and 4 Si, and corners with 2 Sc. Through its 4 Se, Si shares edges with 4 Sc. That count leaves out Rb.", "No moments survive from a start with parallel spins.", "The band gap is indirect, from Γ to the zone-boundary point k = (0.5, 0, −0.5). The least direct gap lies at the zone-boundary point k = (0.5, 0, −0.5). Here k is in the reciprocal axes of the conventional cell."], "on_the_method": {"known_error": "On compounds with a large volume per atom in our tests, it missed measured formation enthalpies by 0.06 eV per atom and volumes by 1.7% on average. Its competing phases and elements may have used any of our builds. Put on one zero, their energies agreed within 0.13 meV per atom in nine of ten, but about one magnetic run in fifty ended in another state."}}, "run_times": {"relaxation_and_ground_state": ["The learned potential PET-MAD, first guess at the structure, which DFT may not use (14 atoms): 11 s on 4 vCPUs (Intel Xeon).", "r²SCAN+rVV10 single point (14 atoms, 24 k-points, spin-polarised): 38 s on 4 vCPUs (Intel Xeon).", "r²SCAN+rVV10 single point (14 atoms, 96 k-points): 13 s on 16 vCPUs (Intel Xeon).", "r²SCAN+rVV10 relaxation (14 atoms, 24 k-points, 6 steps): 12 s on 16 vCPUs (Intel Xeon).", "r²SCAN+rVV10 single point with band energies, 3 runs (14 atoms, 24 k-points): from 6 s (bands at 20 k-points) to 20 s (bands at 84 k-points) on 16 vCPUs (Intel Xeon), summing to 34 s.", "Together these used 19 vCPU-minutes."]}}